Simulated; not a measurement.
{"formula": "TaSe2", "space_group": "R3m", "property": "magnetic ground state among collinear orders", "method": {"name": "r²SCAN+rVV10", "program": "dft", "known_error": "On insulators without a U in our tests, it told rightly whether a magnet has a net moment or is an antiferromagnet in 124 of 135, missed measured ordered moments by 0.4 μB on average, and gave an order to 9 of 22 that really have none."}, "notes": ["The moments are spins alone, and a site's is that within a sphere whose radius is about 0.4 of its atom's shortest bond.", "The values with spin–orbit coupling rest on a further run, with no atom moved and the spins started along c. All the others leave it out.", "The ground state's two gaps alone don't show whether spin–orbit coupling has inverted the bands.", "The magnetic orders were compared without spin–orbit coupling, which is strong on Ta, and can change which is lowest."], "caution": "Some of these results are doubtful; see the notes after them.", "structure": {"cell": {"a": 3.452, "c": 19.481}, "sites": [["Ta", "3a", 0, 0, 0], ["Se", "3a", 0, 0, 0.2479], ["Se", "3a", 0, 0, 0.419]], "relaxed_in": "r²SCAN+rVV10", "starting_structure": "a calculated one from the Materials Project"}, "values": {"magnetic_order": "antiferromagnetic", "kind_of_order_is_decided_in_this_method": true, "net_moment_μB_per_formula_unit": 0.0, "site_moments_μB": {"Ta": [0.4, -0.4, 0.12, -0.12]}, "with_spin_orbit": {"sizes_of_spin_moments_μB": {"Ta": {"from": 0.12, "to": 0.38}}}, "without_it_on_the_same_k_points": {"sizes_of_spin_moments_μB": {"Ta": {"from": 0.12, "to": 0.4}}}, "list_of_orders": [{"order": "the ground state's order (spins opposed in all of the Ta–Ta pairs at 5.98 Å and none at 6.79 Å)", "energy_meV_per_magnetic_atom": -28}, {"order": "parallel spins (0.4 μB on Ta)", "energy_meV_per_magnetic_atom": 0}, {"order": "spins opposed in none of the Ta–Ta pairs at 5.98 Å and all at 6.79 Å (0.4 μB on Ta)", "energy_meV_per_magnetic_atom": 4.7}, {"order": "no moments", "energy_meV_per_magnetic_atom": 52}]}, "ground_state": {"method": "r²SCAN+rVV10", "program": "dft", "energy_above_hull_meV_per_atom": 0}, "notes_on_the_results": {"notes": ["By their coarse meshes of k-points, the list's energies can be several meV off.", "Spins are parallel out to 3.45 Å, and opposed in all of the Ta–Ta pairs at 5.98 Å and in none at 6.79 Å. The spins form alternating (101) layers, 5.9 Å apart.", "This is the lowest state found from six collinear starts. The list's distances and energies, per magnetic atom, are from rougher runs with fewer k-points, on the structure relaxed from parallel spins. With the two compared states relaxed and with the full k-points, this state lies 30 meV per magnetic atom below parallel spins. The atoms that count as magnetic here are half of the Ta.", "In its magnetic order, a distortion shifts atoms by up to 0.01 Å, which is averaged out in the structure that is given.", "Calculated moments can open a gap as narrow as this crystal's in one that is really a metal, as r²SCAN's do in TaSe₂, though a real gap may also be wider."]}}